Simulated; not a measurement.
{"material": "amorphous P₀.₈Al₀.₂O₂.₃ on GaN", "family": "amorphous insulators on GaN and silicon carbide", "design": {"channel": "GaN", "host": "P", "guest": "Al", "share": 0.2, "nitrogen": 0}, "what": "one cell of amorphous P₀.₈Al₀.₂O₂.₃", "formula": "Al7O78P27", "method": "Quenched from the melt with the learned potential PET-MAD, which also gave the vibrations, and relaxed with its cell in r²SCAN (our DFT code). The gap with vibrations is from one snapshot, so its difference from the gap at rest is noisy. A gap is at Γ. It passes over one filled level for every 20 anions, and up to as many empty ones that are spread over fewer than ten atoms. The optical permittivity is from r²SCAN in VASP.", "check_against_measurements": {"summary": "Barriers for holes were compared with 18 photoemission values from three groups, mostly of simple oxides on GaN. A change of insulator within one group's values was 0.63 eV off, against 1.03 eV for predicting no change, but among the metal oxides alone it was hardly better than predicting no change. Barriers for electrons failed the same check (1.6 eV off, no better than no change), and oxynitrides, the interface's own dipole and the other properties are unchecked.", "properties": {"barrier for holes": {"bar": "missed, with an error in a change of 0.63 eV, where 0.5 was allowed and predicting no change gives 1.03", "least_change_taken_as_resolved": "0.65 eV"}}, "failed": {"barrier for electrons": "an error in a change of 1.63 eV, against a bar of 0.50 and 1.60 for predicting no change"}}, "known_limit": "Against 12 measured cases on GaN and SiC, ten of this method's conduction edges were within about 0.8 eV, as often high as low. MgO's was about 3 eV too low, and that of an oxide of Al and Ti 1.5 eV too high. So a change in the barrier for electrons between insulators was no better than predicting none.", "caveats": ["By our own rule, a cell is partly crystallised if its cations' strongest Bragg peak is over half a perfect crystal's. Glassy ones have 0.15 to 0.4 of it, and some lie between.", "The hybrid's gaps of these glasses can miss those of real films by about 2 eV either way. Silica's is 9.9 eV against a measured 8.9 (Afanas'ev and Stesmans, 2000), and MgO's barriers on GaN are 2.3 eV for holes and 0.1 for electrons, against a measured 1.2 and 2.8 (Supardan and colleagues, 2019)."], "quench_ps": 13.8, "partly_crystallised": false, "density_g_cm3": 2.113, "optical_permittivity_zz": 2.051, "gap_ev": {"r2scan": 4.99, "hse06": 6.143, "dielectric_dependent_pbe0": 9.442, "dielectric_dependent_pbe0_with_vibrations": 9.152}, "cations": {"Al": {"anions_around": 5.0, "median_bond_angstrom": 1.831}, "P": {"anions_around": 3.963, "median_bond_angstrom": 1.552}}, "largest_force_left_ev_angstrom": 0.045, "structure_from_learned_potential": {"lattice_angstrom": [[12.219, 0.0, 0.0], [0.0, 12.219, 0.0], [0.0, 0.0, 12.219]], "sites_fractional": [["O", 0.4542, 0.0185, 0.6228], ["O", 0.2318, 0.1578, 0.4415], ["O", 0.5463, 0.182, 0.2207], ["P", 0.3759, 0.3886, 0.3669], ["O", 0.2482, 0.8261, 0.5317], ["O", 0.3802, 0.1921, 0.8894], ["P", 0.9832, 0.3989, 0.8005], ["O", 0.1783, 0.9202, 0.7264], ["O", 0.2945, 0.7733, 0.3492], ["O", 0.3505, 0.4148, 0.236], ["O", 0.4497, 0.3537, 0.9939], ["O", 0.4378, 0.4781, 0.4137], ["O", 0.5654, 0.9292, 0.2311], ["O", 0.4896, 0.3005, 0.6454], ["O", 0.9479, 0.2405, 0.2281], ["P", 0.2907, 0.8818, 0.4224], ["P", 0.3545, 0.3088, 0.9118], ["O", 0.1731, 0.0217, 0.1824], ["O", 0.0619, 0.3499, 0.7035], ["P", 0.3041, 0.8107, 0.0318], ["O", 0.2117, 0.9611, 0.3765], ["P", 0.8751, 0.8719, 0.768], ["P", 0.4817, 0.9705, 0.732], ["P", 0.4714, 0.6384, 0.0246], ["O", 0.6161, 0.8016, 0.8928], ["O", 0.4443, 0.2783, 0.3597], ["O", 0.7445, 0.6867, 0.978], ["O", 0.6124, 0.4315, 0.0966], ["P", 0.3512, 0.6099, 0.6512], ["O", 0.9081, 0.9087, 0.8801], ["O", 0.0716, 0.1685, 0.0757], ["O", 0.6226, 0.7025, 0.6964], ["Al", 0.1333, 0.4318, 0.0162], ["O", 0.3615, 0.1083, 0.2719], ["O", 0.6719, 0.0608, 0.1113], ["O", 0.2774, 0.6031, 0.2581], ["P", 0.0242, 0.2595, 0.6169], ["O", 0.2488, 0.3383, 0.9618], ["Al", 0.5275, 0.9794, 0.4998], ["O", 0.9752, 0.8729, 0.6868], ["O", 0.1051, 0.6948, 0.4452], ["Al", 0.2148, 0.0967, 0.305], ["O", 0.7097, 0.5484, 0.8203], ["O", 0.4479, 0.679, 0.5945], ["O", 0.0695, 0.7778, 0.8381], ["P", 0.659, 0.7709, 0.0063], ["P", 0.5717, 0.1339, 0.1036], ["P", 0.1341, 0.0579, 0.0696], ["Al", 0.0369, 0.8484, 0.961], ["O", 0.155, 0.2195, 0.256], ["O", 0.9183, 0.6037, 0.1844], ["O", 0.2615, 0.3596, 0.4113], ["P", 0.7032, 0.0371, 0.6757], ["O", 0.2314, 0.0763, 0.9931], ["P", 0.6544, 0.4451, 0.79], ["P", 0.0955, 0.835, 0.7316], ["O", 0.1221, 0.737, 0.2195], ["O", 0.6137, 0.2336, 0.0345], ["O", 0.4155, 0.0014, 0.8273], ["O", 0.1879, 0.8061, 0.0015], ["O", 0.7975, 0.9554, 0.7035], ["O", 0.4059, 0.9175, 0.437], ["O", 0.2759, 0.2806, 0.6051], ["O", 0.8182, 0.7626, 0.7649], ["P", 0.4445, 0.3953, 0.6993], ["Al", 0.7054, 0.6942, 0.8239], ["O", 0.3184, 0.7827, 0.1595], ["O", 0.5221, 0.097, 0.4077], ["O", 0.5382, 0.4761, 0.7442], ["O", 0.4734, 0.8405, 0.7225], ["O", 0.6622, 0.0253, 0.5608], ["O", 0.6976, 0.865, 0.078], ["O", 0.7403, 0.1491, 0.7091], ["Al", 0.8148, 0.2742, 0.7048], ["O", 0.9708, 0.7522, 0.0454], ["P", 0.9868, 0.6408, 0.0964], ["O", 0.9024, 0.2853, 0.5923], ["O", 0.3707, 0.9093, 0.0087], ["O", 0.9353, 0.5037, 0.7662], ["O", 0.0554, 0.9762, 0.0199], ["O", 0.51, 0.5679, 0.9375], ["O", 0.6304, 0.3676, 0.8927], ["O", 0.0482, 0.1466, 0.6478], ["P", 0.2377, 0.7284, 0.2443], ["O", 0.7797, 0.9443, 0.2496], ["O", 0.7102, 0.3739, 0.7082], ["P", 0.6787, 0.9428, 0.1894], ["O", 0.1162, 0.7323, 0.6516], ["P", 0.1723, 0.7182, 0.5392], ["O", 0.0672, 0.5706, 0.0354], ["O", 0.2566, 0.5059, 0.0755], ["O", 0.5701, 0.8356, 0.5428], ["O", 0.3692, 0.7062, 0.9854], ["O", 0.2593, 0.6225, 0.5612], ["P", 0.3262, 0.5218, 0.1721], ["P", 0.5364, 0.7644, 0.6367], ["P", 0.0574, 0.2518, 0.182], ["P", 0.4628, 0.1566, 0.3187], ["O", 0.557, 0.7204, 0.0751], ["Al", 0.3662, 0.0531, 0.9549], ["O", 0.3789, 0.4848, 0.6316], ["O", 0.8972, 0.3047, 0.8172], ["O", 0.0584, 0.4011, 0.8996], ["O", 0.4361, 0.5777, 0.1361], ["O", 0.4717, 0.088, 0.053], ["O", 0.6074, 0.9988, 0.7576], ["P", 0.5781, 0.3578, 0.0109], ["O", 0.3267, 0.6429, 0.7624], ["O", 0.0921, 0.2977, 0.5085], ["P", 0.2181, 0.2645, 0.5021], ["O", 0.088, 0.3625, 0.1306], ["O", 0.3705, 0.3809, 0.8048]]}, "structure_after_r2scan": {"lattice_angstrom": [[11.696, -0.232, -0.113], [-0.232, 12.191, 0.48], [-0.113, 0.48, 12.55]], "sites_fractional": [["O", 0.431, 0.027, 0.6168], ["O", 0.1989, 0.1286, 0.4298], ["O", 0.5499, 0.1802, 0.2175], ["P", 0.379, 0.3744, 0.3614], ["O", 0.2239, 0.8075, 0.5189], ["O", 0.4016, 0.2081, 0.9067], ["P", 0.0162, 0.3959, 0.7874], ["O", 0.1802, 0.9184, 0.6884], ["O", 0.2962, 0.7601, 0.349], ["O", 0.3691, 0.412, 0.2318], ["O", 0.4793, 0.3725, 0.9945], ["O", 0.4253, 0.4624, 0.4216], ["O", 0.575, 0.9135, 0.2296], ["O", 0.4846, 0.3093, 0.6795], ["O", 0.9, 0.2281, 0.1644], ["P", 0.2785, 0.8657, 0.4155], ["P", 0.3715, 0.3202, 0.9312], ["O", 0.1819, 0.0202, 0.1672], ["O", 0.0909, 0.3347, 0.7004], ["P", 0.3107, 0.8155, 0.0321], ["O", 0.198, 0.9397, 0.3563], ["P", 0.8612, 0.8798, 0.7724], ["P", 0.4555, 0.9892, 0.7307], ["P", 0.49, 0.6551, 0.0232], ["O", 0.6282, 0.8364, 0.9119], ["O", 0.4635, 0.2763, 0.3551], ["O", 0.7506, 0.7004, 0.9885], ["O", 0.6637, 0.4407, 0.0779], ["P", 0.3236, 0.6076, 0.6725], ["O", 0.9055, 0.9043, 0.8809], ["O", 0.0628, 0.1595, 0.0586], ["O", 0.586, 0.7098, 0.7338], ["Al", 0.1365, 0.4237, 0.0154], ["O", 0.3488, 0.123, 0.2721], ["O", 0.6893, 0.0641, 0.1268], ["O", 0.3205, 0.6052, 0.2505], ["P", 0.034, 0.2522, 0.6197], ["O", 0.2707, 0.3388, 0.995], ["Al", 0.5143, 0.9832, 0.5091], ["O", 0.9599, 0.8869, 0.6885], ["O", 0.0681, 0.6698, 0.4558], ["Al", 0.193, 0.0825, 0.2945], ["O", 0.7303, 0.5605, 0.8255], ["O", 0.4118, 0.6992, 0.6192], ["O", 0.0765, 0.7906, 0.8307], ["P", 0.6779, 0.7926, 0.0182], ["P", 0.5847, 0.1332, 0.1097], ["P", 0.1327, 0.054, 0.0574], ["Al", 0.038, 0.8437, 0.9532], ["O", 0.0938, 0.1831, 0.2539], ["O", 0.9107, 0.575, 0.1693], ["O", 0.2567, 0.3247, 0.3795], ["P", 0.6911, 0.0563, 0.6801], ["O", 0.2302, 0.0802, 0.9793], ["P", 0.6741, 0.4578, 0.7916], ["P", 0.0864, 0.8414, 0.7177], ["O", 0.1321, 0.7031, 0.2153], ["O", 0.6328, 0.2367, 0.0403], ["O", 0.3883, 0.0285, 0.8169], ["O", 0.1901, 0.8039, 0.0006], ["O", 0.7853, 0.976, 0.7209], ["O", 0.3943, 0.9104, 0.4428], ["O", 0.307, 0.2415, 0.5659], ["O", 0.7937, 0.7733, 0.7695], ["P", 0.4451, 0.4078, 0.7204], ["Al", 0.6839, 0.698, 0.8492], ["O", 0.3269, 0.7945, 0.1591], ["O", 0.5215, 0.0863, 0.3992], ["O", 0.5472, 0.4872, 0.7585], ["O", 0.4455, 0.8572, 0.7409], ["O", 0.6532, 0.0422, 0.5676], ["O", 0.7299, 0.8716, 0.0951], ["O", 0.732, 0.1694, 0.706], ["Al", 0.8203, 0.291, 0.7009], ["O", 0.9744, 0.7353, 0.0359], ["P", 0.9794, 0.6181, 0.0803], ["O", 0.9123, 0.2936, 0.5934], ["O", 0.381, 0.915, 0.9987], ["O", 0.9844, 0.5047, 0.7412], ["O", 0.0529, 0.9657, 0.0167], ["O", 0.5436, 0.616, 0.9291], ["O", 0.6591, 0.3661, 0.8891], ["O", 0.0415, 0.1362, 0.6562], ["P", 0.2523, 0.7182, 0.241], ["O", 0.7958, 0.9439, 0.27], ["O", 0.725, 0.4002, 0.7043], ["P", 0.6949, 0.9404, 0.2014], ["O", 0.0791, 0.7356, 0.6469], ["P", 0.1371, 0.704, 0.5443], ["O", 0.0515, 0.5504, 0.0157], ["O", 0.2478, 0.513, 0.0873], ["O", 0.5567, 0.848, 0.5733], ["O", 0.3745, 0.7112, 0.9935], ["O", 0.2246, 0.6111, 0.5868], ["P", 0.3404, 0.5199, 0.167], ["P", 0.5077, 0.7784, 0.6661], ["P", 0.0242, 0.232, 0.1575], ["P", 0.4633, 0.1568, 0.3141], ["O", 0.5681, 0.7345, 0.086], ["Al", 0.373, 0.0627, 0.9528], ["O", 0.3751, 0.4934, 0.647], ["O", 0.9126, 0.3115, 0.809], ["O", 0.0927, 0.391, 0.8872], ["O", 0.4566, 0.5604, 0.1122], ["O", 0.4834, 0.0833, 0.0567], ["O", 0.5869, 0.0202, 0.7573], ["P", 0.6142, 0.363, 0.0081], ["O", 0.2997, 0.6221, 0.7831], ["O", 0.1012, 0.2852, 0.51], ["P", 0.2191, 0.2341, 0.4829], ["O", 0.0822, 0.3447, 0.1238], ["O", 0.3663, 0.3956, 0.8228]]}, "run_times": ["r²SCAN and HSE06 on the channel's crystal in our DFT code (4 atoms): 11 s on 16 vCPUs (Intel Xeon).", "melt, quench and vibrations of the glass with PET-MAD, 6 runs (112 atoms): 1,599 to 1,708 s each on 4 vCPUs (AMD EPYC).", "r²SCAN relaxation of the glass in our DFT code, 6 runs (112 atoms): 231 to 1,158 s each on 16 vCPUs (AMD EPYC, Intel Xeon).", "levels of the glass in our DFT code, once with HSE06 and twice with dielectric-dependent PBE0, 6 runs (112 atoms): 265 to 820 s each on 16 vCPUs (AMD EPYC, Intel Xeon).", "melt and quench of the insulator on the channel with PET-MAD, 10 runs (296 atoms): 1,253 to 2,231 s each on 16 vCPUs (AMD EPYC).", "r²SCAN relaxation of the stack in our DFT code, 10 runs (386 atoms): 482 to 1,193 s each on 16 vCPUs (AMD EPYC, Intel Xeon)."]}